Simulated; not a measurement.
{"formula": "CsNa2TaO4", "space_group": "I-42m", "property": "band gap", "method": {"name": "HSE06, without phonons or spin–orbit coupling, but for the values that name the coupling", "program": "dft"}, "notes": ["The change that spin–orbit coupling makes to the gap is from HSE06 made self-consistent with it.", "Coordinates of k are in the reciprocal axes of the conventional cell."], "structure": {"cell": {"a": 6.009, "c": 7.949}, "sites": [["Cs", "2a", 0, 0, 0], ["Na", "4d", 0, 0.5, 0.25], ["Ta", "2b", 0, 0, 0.5], ["O", "8i", 0.177, 0.177, 0.3626]], "relaxed_in": "r²SCAN", "starting_structure": "a calculated one from the Alexandria database"}, "values": {"band_gap_eV": 5.31, "gap_type": "indirect, but nearly direct", "valence_top_at": "zone-boundary point k = (0.5, 0.5, 0)", "conduction_bottom_at": "Γ", "least_direct_gap_eV": 5.33, "least_direct_gap_at": "Γ", "band_gap_with_spin_orbit_eV": 5.27, "gap_type_with_spin_orbit": "direct, or nearly so", "least_direct_gap_with_spin_orbit_eV": 5.27}, "ground_state": {"method": "r²SCAN", "program": "dft", "energy_above_hull_meV_per_atom": 59, "band_gap_eV": 4.37, "band_gap_with_spin_orbit_eV": 4.34, "magnetic_order": "none"}, "notes_on_the_results": {"on_the_method": {"known_error": "In our tests on 35 oxides of early transition metals to which it gave over 4 eV, HSE06's gap was always wider than the measured one, mostly an edge of absorption, by 1.0 eV on average."}}, "run_times": {"this_property": ["HSE06 single point with band energies, 2 runs (8 atoms): 6 s (3×3×3 k-mesh, bands at 1 k-point) and 11 s (45 k-points, bands at 4 k-points) on 16 vCPUs (Intel Xeon).", "HSE06+SOC single point with band energies (8 atoms, 3×3×3 k-mesh, bands at 1 k-point): 29 s on 16 vCPUs (Intel Xeon).", "Together these used 12 vCPU-minutes."]}}